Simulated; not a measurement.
{"material": "amorphous SiO₂/largely crystalline HfO₂ with an oxide layer of Hg, at 10.9×10¹⁴ cations/cm²", "family": "thinner and thicker dipole layers between amorphous silica and largely crystalline hafnia", "design": {"dopant": "Hg", "codopant": null, "share": 50, "cations": 12}, "added_cations_1e14_per_cm2": {"Hg": 10.88}, "method": "Learned potentials made this structure. NEP89 quenched the two films, and PET-MAD relaxed them, and then, with every mass set to 25 u, melted the middle of the stack at 5000 K, held it at 3200 K for 4.5 ps, cooled it to 1400 K in 9 ps and then to 100 K, and relaxed it. r²SCAN at 500 eV (PAW, Γ point, dipole correction) then relaxed it for up to 12 steps, towards 0.12 eV/Å. Atoms tagged 0 stayed where the potentials put them, and those tagged 2 moved as one body. The undoped stacks' and crystalline oxides' values were calculated beforehand in the DFT code, with the same PAW files. A threshold shift is the vacuum step of a blank, which is the same stack with a layer of HfO₂, less this stack's. The blank's layer has as many cations as this one. What HSE06 adds to the blank is taken from a blank with eight. No cell was tested for whether bonds still join the silica to the hafnia.", "check_against_measurements": "At this dose the method failed its check. With La, Al and Y, mean shifts from the blank were 0.37 V off, where predicting no shift gives 0.29, though the three came out in the measured order. From the stack with no layer, which wasn't the check's zero, they were 0.20 V off. The measured values were interpolated or scaled from other doses, and the other elements and quantities are unchecked at this one. No measured shift was compared for Hg.", "limits": "There is no silicon channel, gate metal or fixed charge, and the layer was put at the interface by hand. The potentials have no explicit long-range electrostatics. PET-MAD's energies favour large dipoles more than r²SCAN's do, so it probably exaggerates differences between layers. The slab's free faces can set its gap. The melt's height is fixed by an assumed volume for each oxide, which the added thickness mostly repeats.", "note": "This is one small glass. Its step scatters from glass to glass by 0.6 to 1.2 V, depending on the layer, so only the mean of many is a prediction. A state's shares are as the DFT code divides it among the atoms, and another division would give other shares.", "zero_of_the_shifts": "The blank only adds HfO₂ to HfO₂, which should shift nothing, yet its vacuum step lies 0.41 ± 0.05 V from that of the stack with no layer, for an unknown cause. So the zero of these shifts is unsure by about that much, and those from the blank were mostly more negative than the measured ones.", "r2SCAN": {"vacuum_step_hafnia_less_silica_eV": -0.596, "slab_gap_eV": 0.566, "highest_filled_state_shares": {"O": 0.95, "Si": 0.0, "Hf": 0.05, "Hg": 0.0}, "lowest_empty_state_shares": {"O": 0.52, "Si": 0.01, "Hf": 0.01, "Hg": 0.45}, "threshold_shift_V": -0.953, "largest_force_left_eV_per_angstrom": 0.064, "dopants": {"Hg": {"effective_coordination_number": 2.23, "oxygen_bond_angstrom": 2.053, "share_of_its_oxygens_on_Si": 0.38, "share_of_its_oxygens_on_Hf": 0.38}}, "Si_O_Si_bridges": 45, "oxygens_on_one_Si": 6, "O_O_bonds": 0}, "structure_from_the_learned_potentials": {"cell_angstrom": [10.5, 10.5, 30.0], "elements": "O Si O Si O O O Si O O Si Si O O Si Si O Si O Si O O O O O O Si O O Si Si O Si O O O O O O O O O Si O Si Si Si Si O O O O O O O O Si Si O O O O Si Si O O Si O O O O Si O O Hf O Hf O O O O O O O Hf Hf O Hf O O O O O O O O O O O Hf O Hf O O O Hf Hf O Hf O Hf O O O O Hf O O O O O Hf Hf Hf O Hf O Hf O O O O O Hf Hf O Hf Hf Hf O Hf O Hf O Hg Hg O O Hg O Hg Hg Hg O O O O O O Hg O Hg O Hg Hg O Hg Hg", "tags": "100110101110011100010110001110011100100000011001011110001000101100111110121121111111111222122111222222212111222122212121222111112221211222211122111111111111111111111111", "positions_angstrom": [[8.316, 2.313, 10.499], [8.084, 5.656, 6.429], [2.458, 1.23, 7.625], [3.342, 3.666, 12.539], [4.111, 6.189, 9.771], [4.621, 7.228, 5.334], [2.253, 2.955, 9.739], [8.967, 0.831, 7.013], [3.868, 7.254, 12.151], [6.216, 8.4, 10.707], [1.462, 2.207, 10.957], [7.81, 8.662, 6.63], [7.625, 8.585, 8.263], [8.489, 6.499, 10.58], [3.121, 6.342, 11.061], [6.71, 9.304, 9.433], [8.011, 5.58, 8.057], [2.859, 3.557, 5.596], [8.404, 7.239, 6.102], [8.448, 5.99, 12.154], [5.014, 1.647, 7.072], [8.159, 8.74, 12.522], [0.143, 2.93, 11.533], [6.356, 9.006, 5.998], [0.539, 3.223, 7.793], [4.599, 8.04, 7.797], [5.167, 1.882, 11.022], [9.557, 4.333, 9.694], [6.956, 6.522, 12.601], [5.016, 5.669, 5.748], [3.93, 6.607, 8.223], [7.619, 10.438, 10.15], [1.228, 7.386, 9.046], [2.369, 2.337, 12.307], [9.648, 1.973, 6.064], [4.716, 5.544, 7.326], [1.068, 0.766, 10.348], [10.43, 6.488, 8.781], [6.643, 5.344, 5.664], [5.637, 10.237, 8.587], [2.336, 6.854, 7.981], [2.965, 3.714, 7.207], [6.07, 1.26, 8.218], [8.483, 4.355, 12.148], [6.688, 8.102, 12.274], [10.417, 3.417, 6.275], [4.815, 8.59, 6.268], [9.481, 9.597, 12.257], [9.85, 0.458, 8.308], [9.906, 9.388, 10.712], [0.183, 9.454, 13.333], [2.693, 4.928, 11.734], [1.773, 7.08, 10.539], [3.967, 4.629, 5.001], [7.546, 1.38, 7.571], [0.984, 8.976, 8.873], [7.794, 1.044, 11.305], [3.644, 0.997, 6.483], [3.87, 9.921, 6.053], [9.304, 4.615, 6.044], [4.693, 3.259, 11.724], [1.226, 3.705, 5.292], [9.075, 5.79, 9.257], [9.245, 3.501, 11.006], [8.76, 9.914, 6.225], [3.258, 1.998, 5.236], [0.16, 10.194, 9.516], [6.389, 1.36, 12.008], [5.752, 2.176, 9.526], [9.692, 6.539, 12.996], [5.734, 8.755, 13.425], [2.073, 2.758, 8.159], [3.279, 4.915, 19.236], [3.211, 9.062, 23.177], [8.445, 3.693, 19.607], [4.963, 5.137, 21.075], [1.458, 7.948, 23.463], [1.447, 7.696, 21.281], [8.379, 3.752, 17.378], [6.735, 7.661, 19.372], [1.092, 2.233, 15.373], [8.42, 5.161, 21.083], [4.963, 2.436, 21.297], [1.494, 5.176, 21.04], [3.184, 1.025, 20.837], [3.249, 6.284, 20.811], [3.178, 10.138, 19.246], [10.209, 0.035, 24.566], [8.458, 4.132, 24.992], [4.957, 4.132, 24.999], [3.78, 0.074, 14.978], [8.46, 1.327, 24.941], [1.461, 9.386, 24.989], [4.966, 7.695, 21.295], [10.111, 7.619, 19.366], [3.245, 7.663, 19.344], [10.208, 9.062, 23.176], [8.457, 9.384, 24.992], [4.958, 6.575, 24.942], [3.21, 5.282, 24.568], [10.206, 1.285, 22.981], [3.211, 0.032, 24.568], [1.456, 6.576, 24.934], [1.419, 2.435, 21.318], [1.455, 1.328, 24.938], [10.218, 1.058, 20.823], [10.202, 6.251, 20.84], [10.142, 10.092, 19.317], [6.709, 0.033, 24.568], [3.211, 3.812, 23.177], [8.457, 2.697, 23.466], [8.45, 7.68, 21.371], [6.705, 3.813, 23.178], [3.21, 1.286, 22.986], [4.959, 9.383, 24.995], [1.461, 3.72, 19.576], [6.703, 6.536, 22.986], [8.475, 10.411, 21.228], [6.706, 9.064, 23.176], [3.632, 7.098, 16.08], [10.208, 6.535, 22.981], [8.457, 7.948, 23.465], [6.707, 5.281, 24.57], [1.462, 8.94, 19.617], [4.955, 10.404, 21.016], [8.445, 8.968, 19.815], [6.72, 2.376, 19.382], [4.98, 8.944, 19.57], [1.461, 4.134, 24.991], [3.21, 6.536, 22.984], [4.962, 1.326, 24.944], [8.477, 2.444, 21.3], [8.46, 6.574, 24.936], [4.953, 3.65, 19.563], [6.677, 6.259, 20.824], [10.21, 3.81, 23.176], [4.959, 7.945, 23.467], [1.46, 2.697, 23.464], [10.21, 5.282, 24.565], [1.526, 3.954, 17.476], [6.721, 1.042, 20.866], [10.211, 2.39, 19.306], [4.958, 2.695, 23.468], [6.707, 1.287, 22.984], [5.145, 0.989, 17.423], [3.221, 2.943, 15.977], [3.503, 4.047, 14.077], [8.011, 7.659, 16.419], [0.356, 6.032, 14.696], [4.894, 2.998, 17.394], [8.052, 5.707, 16.939], [9.933, 8.156, 16.803], [0.63, 0.652, 14.284], [8.922, 0.645, 12.396], [5.151, 9.424, 17.371], [1.29, 8.624, 17.454], [4.098, 0.664, 11.014], [3.163, 2.403, 19.412], [6.809, 10.144, 19.342], [5.861, 8.87, 15.494], [1.447, 10.409, 21.068], [2.361, 5.711, 16.865], [10.172, 4.876, 19.331], [3.664, 6.916, 14.088], [10.062, 3.064, 16.45], [6.684, 4.88, 19.237], [2.607, 9.481, 16.192], [3.89, 0.056, 12.941]]}, "structure_after_r2SCAN": {"cell_angstrom": [10.5, 10.5, 30.0], "elements": "O Si O Si O O O Si O O Si Si O O Si Si O Si O Si O O O O O O Si O O Si Si O Si O O O O O O O O O Si O Si Si Si Si O O O O O O O O Si Si O O O O Si Si O O Si O O O O Si O O Hf O Hf O O O O O O O Hf Hf O Hf O O O O O O O O O O O Hf O Hf O O O Hf Hf O Hf O Hf O O O O Hf O O O O O Hf Hf Hf O Hf O Hf O O O O O Hf Hf O Hf Hf Hf O Hf O Hf O Hg Hg O O Hg O Hg Hg Hg O O O O O O Hg O Hg O Hg Hg O Hg Hg", "tags": "100110101110011100010110001110011100100000011001011110001000101100111110121121111111111222122111222222212111222122212121222111112221211222211122111111111111111111111111", "positions_angstrom": [[8.482, 2.093, 10.476], [8.084, 5.656, 6.429], [2.458, 1.23, 7.625], [3.287, 3.713, 12.496], [4.098, 6.147, 9.756], [4.621, 7.228, 5.334], [2.25, 2.949, 9.736], [8.967, 0.831, 7.013], [3.926, 7.14, 12.133], [6.147, 8.224, 10.574], [1.457, 2.211, 10.949], [7.81, 8.662, 6.63], [7.625, 8.585, 8.263], [8.56, 6.416, 10.623], [3.103, 6.318, 11.026], [6.657, 9.249, 9.41], [8.011, 5.58, 8.057], [2.859, 3.557, 5.596], [8.404, 7.239, 6.102], [8.34, 5.844, 12.151], [5.014, 1.647, 7.072], [8.147, 8.457, 12.372], [0.16, 2.966, 11.539], [6.356, 9.006, 5.998], [0.539, 3.223, 7.793], [4.599, 8.04, 7.797], [5.199, 1.987, 10.997], [9.51, 4.256, 9.633], [6.828, 6.373, 12.516], [5.016, 5.669, 5.748], [3.93, 6.607, 8.223], [7.476, 10.332, 10.283], [1.229, 7.391, 9.038], [2.376, 2.336, 12.285], [9.648, 1.973, 6.064], [4.716, 5.544, 7.326], [1.054, 0.757, 10.374], [10.43, 6.488, 8.781], [6.643, 5.344, 5.664], [5.637, 10.237, 8.587], [2.336, 6.854, 7.981], [2.965, 3.714, 7.207], [6.07, 1.26, 8.218], [8.375, 4.213, 12.05], [6.609, 7.96, 12.14], [10.417, 3.417, 6.275], [4.815, 8.59, 6.268], [9.385, 9.437, 12.195], [9.85, 0.458, 8.308], [9.848, 9.402, 10.656], [0.084, 9.234, 13.272], [2.574, 4.924, 11.66], [1.783, 7.127, 10.541], [3.967, 4.629, 5.001], [7.546, 1.38, 7.571], [0.984, 8.976, 8.873], [7.753, 0.979, 11.354], [3.644, 0.997, 6.483], [3.87, 9.921, 6.053], [9.304, 4.615, 6.044], [4.65, 3.346, 11.682], [1.226, 3.705, 5.292], [9.09, 5.751, 9.249], [9.239, 3.409, 10.943], [8.76, 9.914, 6.225], [3.258, 1.998, 5.236], [0.159, 10.2, 9.501], [6.414, 1.547, 12.022], [5.817, 2.228, 9.507], [9.488, 6.295, 13.199], [5.732, 8.794, 13.213], [2.073, 2.758, 8.159], [2.818, 5.06, 18.605], [2.722, 9.085, 22.722], [7.955, 3.734, 19.195], [4.43, 5.16, 20.542], [0.97, 7.971, 23.007], [0.956, 7.719, 20.819], [7.887, 3.683, 16.948], [6.255, 7.716, 18.935], [0.7, 2.249, 15.05], [7.92, 5.182, 20.653], [4.48, 2.459, 20.817], [1.041, 5.206, 20.546], [2.704, 1.082, 20.378], [2.757, 6.364, 20.372], [2.685, 10.23, 18.755], [9.72, 0.058, 24.11], [7.969, 4.155, 24.536], [4.468, 4.155, 24.544], [3.45, 0.184, 14.792], [7.972, 1.349, 24.485], [0.972, 9.409, 24.534], [4.481, 7.706, 20.838], [9.635, 7.67, 18.915], [2.758, 7.75, 18.915], [9.719, 9.085, 22.721], [7.968, 9.407, 24.536], [4.469, 6.598, 24.486], [2.721, 5.305, 24.112], [9.717, 1.308, 22.526], [2.722, 0.054, 24.113], [0.967, 6.599, 24.479], [0.92, 2.458, 20.85], [0.966, 1.351, 24.483], [9.728, 1.076, 20.385], [9.702, 6.3, 20.401], [9.658, 10.149, 18.845], [6.22, 0.056, 24.112], [2.722, 3.835, 22.721], [7.968, 2.72, 23.01], [7.968, 7.689, 20.901], [6.216, 3.836, 22.723], [2.722, 1.308, 22.53], [4.47, 9.406, 24.54], [0.914, 3.73, 19.173], [6.214, 6.559, 22.53], [8.0, 10.425, 20.793], [6.217, 9.087, 22.72], [3.362, 7.028, 16.032], [9.719, 6.557, 22.526], [7.968, 7.97, 23.01], [6.218, 5.304, 24.114], [0.968, 8.991, 19.191], [4.462, 10.435, 20.568], [7.966, 9.01, 19.378], [6.233, 2.425, 18.943], [4.503, 8.981, 19.154], [0.972, 4.157, 24.536], [2.721, 6.558, 22.529], [4.473, 1.349, 24.488], [8.0, 2.455, 20.831], [7.971, 6.596, 24.48], [4.517, 3.669, 19.094], [6.191, 6.298, 20.374], [9.721, 3.833, 22.721], [4.47, 7.968, 23.011], [0.971, 2.719, 23.009], [9.721, 5.305, 24.109], [0.943, 4.024, 17.048], [6.239, 1.073, 20.438], [9.742, 2.43, 18.844], [4.469, 2.718, 23.013], [6.218, 1.31, 22.528], [4.863, 0.997, 17.056], [2.722, 2.731, 15.782], [3.371, 4.141, 14.024], [7.625, 7.592, 15.95], [0.501, 5.826, 14.472], [4.485, 3.0, 16.949], [7.624, 5.649, 16.505], [9.506, 8.148, 16.372], [0.438, 0.518, 14.127], [8.767, 0.443, 12.504], [4.756, 9.416, 17.011], [0.86, 8.57, 17.023], [4.182, 0.728, 10.926], [2.672, 2.53, 18.968], [6.349, 10.214, 18.895], [5.638, 8.881, 15.253], [0.97, 10.443, 20.62], [2.055, 5.624, 16.643], [9.658, 4.929, 18.888], [3.604, 6.843, 14.057], [9.567, 2.933, 16.104], [6.232, 4.935, 18.759], [2.313, 9.465, 15.944], [3.798, 0.119, 12.807]]}, "run_times": ["melt and quench of 2 cells with the learned potential PET-MAD, 64 runs (168 atoms): 2,185 to 7,542 s each on 4 vCPUs (AMD EPYC, Intel Xeon).", "r²SCAN relaxation, 117 runs (168 atoms): 182 to 1,627 s each on 16 vCPUs (AMD EPYC, Intel Xeon).", "HSE06 single point, 3 runs (168 atoms): 560 to 1,955 s each on 16 vCPUs (AMD EPYC, Intel Xeon)."]}